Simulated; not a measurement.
{"material": "amorphous SiO₂/largely crystalline HfO₂ with an oxide layer of 75% Gd and 25% Li", "family": "dipole layers between amorphous silica and largely crystalline hafnia", "design": {"dopant": "Gd", "codopant": "Li", "share": 25}, "added_cations_1e14_per_cm2": {"Gd": 5.44, "Li": 1.81}, "method": "Learned potentials made this structure. NEP89 quenched the two films, and PET-MAD relaxed them, and then, with every mass set to 25 u, melted the middle of the stack at 5000 K, held it at 3200 K for 4.5 ps, cooled it to 1400 K in 9 ps and then to 100 K, and relaxed it. r²SCAN in VASP at 420 eV (PAW, Γ point, dipole correction) then relaxed it for up to 12 steps, towards 0.12 eV/Å. Atoms tagged 0 stayed where the potentials put them, and those tagged 2 moved as one body. A threshold shift is the vacuum step of a blank, which is the same stack with a layer of HfO₂, less this stack's. The learned potential is poor for open 4f shells, so it melted Y in place of Gd, and only the DFT relaxation tells the two apart. There Gd is trivalent, with its 4f electrons held in the core, so their levels are left out of the gap. Our DFT code has no PAW file of Eu, Gd or Yb with 4f in the core, so VASP calculated these cells. The undoped ones are our DFT code's.", "check_against_measurements": "This method missed its check: for six elements, differences between mean shifts were 0.32 V off, where 0.25 was allowed and predicting no change gives 0.44. That supports a large change's direction, and not its size. The other quantities are unchecked. Measured with Gd alone, in other stacks: about −0.35 V from a cap of unknown dose, though +0.11 V without the gate's silicon overlayer (Caraveo-Frescas et al., Applied Physics Letters, 2012). No measured shift was compared for Li.", "limits": "There is no silicon channel, gate metal or fixed charge, and the layer was put at the interface by hand. The potentials have no explicit long-range electrostatics. PET-MAD's energies favour large dipoles more than r²SCAN's do, so it probably exaggerates differences between layers. The slab's free faces can set its gap. The melt's height is fixed by an assumed volume for each oxide, which the added thickness mostly repeats.", "note": "This is one small glass. Its step scatters from glass to glass by 0.6 to 1.2 V, depending on the layer, so only the mean of many is a prediction. A state's shares are of its weight inside VASP's PAW spheres, and another division would give other shares.", "zero_of_the_shifts": "The blank only adds HfO₂ to HfO₂, which should shift nothing, yet its vacuum step lies 0.26 ± 0.05 V from that of the stack with no layer, for an unknown cause. So the zero of these shifts is unsure by about that much, and those from the blank were mostly more negative than the measured ones.", "threshold_shift_of_all_cells_V": {"mean": -0.629, "standard_error": 0.085, "cells": 126, "mean_from_the_stack_with_no_layer": -0.366}, "r2SCAN": {"vacuum_step_hafnia_less_silica_eV": -1.118, "slab_gap_eV": 4.342, "highest_filled_state_shares": {"O": 0.95, "Si": 0.0, "Hf": 0.02, "Gd": 0.03, "Li": 0.0}, "lowest_empty_state_shares": {"O": 0.23, "Si": 0.03, "Hf": 0.42, "Gd": 0.33, "Li": 0.0}, "threshold_shift_V": -0.296, "largest_force_left_eV_per_angstrom": 0.79, "dopants": {"Gd": {"effective_coordination_number": 5.02, "oxygen_bond_angstrom": 2.261, "share_of_its_oxygens_on_Si": 0.52, "share_of_its_oxygens_on_Hf": 0.52}, "Li": {"effective_coordination_number": 3.09, "oxygen_bond_angstrom": 1.972, "share_of_its_oxygens_on_Si": 1.0, "share_of_its_oxygens_on_Hf": 0.0}}, "Si_O_Si_bridges": 41, "oxygens_on_one_Si": 14, "O_O_bonds": 0}, "structure_from_the_learned_potentials": {"cell_angstrom": [10.5, 10.5, 29.0], "elements": "O O O O O Si Si O Si Si Si O Si Si O O O Si O Si Si O O Si Si Si O O O O O Si O O O O O O O O Si O O O Si O O O O O O O O Si O O O Si Si O Si Si Si O Si O Si O O O O O Hf O O O Hf O Hf O O O O O O O Hf O O O Hf Hf O O O O Hf O O O O O O Hf Hf O Hf O Hf O O Hf O O Hf Hf O O Hf O Hf O Hf O Hf O Hf O O Hf O Hf O O Hf O O O O O O O Hf Hf Gd O Gd Gd O O Gd O Li Gd O O O O Gd O Li O", "tags": "101011000000111100101101001100010011001110100001010111001011010010110110211222221212112212212221212111111112222111222112211211122212121221211211111111111111111111", "positions_angstrom": [[10.03, 7.127, 10.54], [6.463, 9.793, 5.4], [9.123, 2.313, 13.114], [7.145, 3.904, 5.781], [5.089, 6.459, 12.056], [9.32, 0.721, 9.145], [5.062, 9.721, 6.238], [4.737, 3.018, 6.324], [2.286, 0.317, 6.317], [1.471, 7.931, 7.586], [6.609, 5.971, 8.673], [3.157, 4.156, 8.054], [0.474, 5.493, 14.202], [0.296, 5.746, 10.97], [1.322, 8.258, 9.184], [5.082, 3.827, 10.894], [5.326, 6.929, 8.298], [5.747, 4.28, 6.515], [4.076, 7.792, 14.119], [3.699, 2.698, 7.513], [0.284, 8.633, 10.404], [0.916, 0.69, 14.204], [3.79, 0.089, 5.681], [1.903, 0.502, 15.467], [8.681, 3.822, 6.348], [6.807, 9.943, 8.667], [9.798, 9.851, 9.865], [5.402, 9.283, 12.47], [4.597, 8.189, 6.128], [6.177, 4.528, 8.066], [0.676, 4.201, 8.692], [4.323, 2.462, 10.304], [8.748, 3.639, 7.968], [8.982, 10.395, 5.461], [0.258, 5.615, 12.554], [6.794, 5.802, 10.258], [1.889, 9.407, 7.029], [8.011, 6.479, 7.952], [7.013, 4.711, 12.533], [7.696, 0.772, 9.027], [2.152, 4.209, 9.373], [4.516, 2.015, 8.732], [3.402, 0.232, 14.993], [9.978, 0.842, 7.677], [9.97, 1.032, 6.061], [5.452, 10.163, 7.777], [8.366, 7.775, 5.638], [2.732, 2.982, 10.323], [2.732, 6.909, 7.334], [9.778, 2.115, 9.873], [0.962, 0.732, 5.453], [0.77, 8.964, 11.87], [4.746, 1.1, 11.118], [8.101, 1.027, 13.205], [9.45, 2.54, 5.701], [2.49, 1.681, 7.191], [9.475, 5.161, 14.763], [7.912, 9.303, 5.979], [5.889, 10.402, 11.4], [6.266, 9.453, 10.102], [9.066, 6.73, 6.692], [5.871, 5.144, 11.494], [4.341, 6.862, 6.989], [4.889, 5.607, 6.084], [5.302, 7.734, 13.131], [9.337, 5.275, 6.011], [9.768, 3.606, 9.233], [7.18, 0.753, 11.864], [0.046, 7.358, 7.023], [1.814, 5.465, 10.395], [9.6, 4.659, 10.49], [7.828, 9.237, 7.612], [9.615, 9.323, 22.06], [4.028, 5.701, 16.288], [9.287, 4.214, 17.923], [0.228, 0.573, 21.781], [6.947, 7.572, 23.151], [5.795, 2.323, 23.59], [4.356, 2.321, 22.071], [2.987, 9.314, 23.533], [9.366, 7.405, 18.042], [0.543, 5.823, 23.596], [3.991, 3.958, 18.138], [5.796, 5.826, 23.59], [6.007, 9.296, 16.193], [9.346, 2.27, 19.859], [6.948, 4.073, 23.156], [2.986, 5.818, 23.544], [4.05, 9.319, 19.953], [0.229, 4.071, 21.784], [9.612, 2.323, 22.063], [2.711, 7.611, 19.401], [2.95, 0.571, 21.585], [5.476, 4.071, 21.775], [2.987, 2.313, 23.549], [9.271, 8.712, 15.892], [9.614, 5.823, 22.059], [4.126, 2.278, 19.977], [0.544, 2.32, 23.6], [1.474, 4.25, 14.516], [9.544, 0.419, 17.844], [1.719, 1.755, 16.497], [1.571, 9.504, 19.066], [5.394, 2.366, 18.265], [0.119, 5.777, 18.356], [6.5, 4.083, 17.848], [10.465, 9.095, 17.661], [5.477, 7.569, 21.765], [4.358, 5.819, 22.07], [2.953, 7.559, 21.585], [8.234, 2.327, 23.528], [7.991, 7.494, 19.509], [6.779, 5.888, 19.607], [6.835, 9.17, 19.408], [1.696, 7.568, 23.17], [1.694, 4.068, 23.176], [8.203, 4.073, 21.571], [4.048, 5.928, 19.764], [5.238, 5.737, 17.967], [8.203, 0.577, 21.571], [6.944, 0.574, 23.154], [9.34, 5.778, 19.983], [2.768, 0.579, 19.529], [8.234, 9.324, 23.521], [2.622, 4.076, 19.533], [1.619, 2.246, 19.466], [8.127, 0.582, 19.387], [2.951, 4.061, 21.592], [0.544, 9.321, 23.598], [4.36, 9.319, 22.062], [6.739, 7.476, 13.905], [1.696, 0.569, 23.172], [1.362, 9.548, 16.121], [0.231, 7.574, 21.776], [7.897, 4.105, 19.423], [5.796, 9.323, 23.584], [8.235, 5.827, 23.523], [1.518, 5.844, 19.823], [8.205, 7.571, 21.569], [9.325, 9.302, 19.89], [6.772, 6.942, 17.209], [5.474, 0.573, 21.769], [7.422, 8.015, 15.695], [5.335, 9.479, 18.168], [0.078, 2.41, 17.933], [4.885, 2.555, 16.201], [7.944, 3.788, 14.196], [0.081, 9.173, 13.961], [6.619, 0.712, 17.843], [1.412, 7.319, 17.728], [2.98, 3.742, 16.1], [1.43, 4.289, 17.745], [8.319, 5.814, 11.436], [5.404, 0.732, 15.331], [4.066, 0.556, 17.976], [6.873, 2.344, 19.706], [7.026, 1.704, 14.277], [4.117, 7.815, 17.875], [2.888, 7.534, 15.816], [8.682, 10.113, 13.634], [0.48, 2.378, 13.575], [1.021, 6.954, 14.687]]}, "structure_after_r2SCAN": {"cell_angstrom": [10.5, 10.5, 29.0], "elements": "O O O O O Si Si O Si Si Si O Si Si O O O Si O Si Si O O Si Si Si O O O O O Si O O O O O O O O Si O O O Si O O O O O O O O Si O O O Si Si O Si Si Si O Si O Si O O O O O Hf O O O Hf O Hf O O O O O O O Hf O O O Hf Hf O O O O Hf O O O O O O Hf Hf O Hf O Hf O O Hf O O Hf Hf O O Hf O Hf O Hf O Hf O Hf O O Hf O Hf O O Hf O O O O O O O Hf Hf Gd O Gd Gd O O Gd O Li Gd O O O O Gd O Li O", "tags": "101011000000111100101101001100010011001110100001010111001011010010110110211222221212112212212221212111111112222111222112211211122212121221211211111111111111111111", "positions_angstrom": [[9.985, 7.139, 10.283], [6.463, 9.793, 5.4], [8.766, 2.612, 13.173], [7.145, 3.904, 5.781], [5.016, 6.553, 11.828], [9.33, 0.71, 9.143], [5.062, 9.721, 6.238], [4.737, 3.018, 6.324], [2.286, 0.317, 6.317], [1.471, 7.931, 7.586], [6.609, 5.971, 8.673], [3.157, 4.156, 8.054], [0.007, 5.525, 14.081], [0.123, 5.782, 10.881], [1.39, 8.278, 9.168], [4.948, 3.844, 10.85], [5.326, 6.929, 8.298], [5.747, 4.28, 6.515], [3.871, 7.764, 13.818], [3.699, 2.698, 7.513], [0.284, 8.598, 10.32], [0.77, 0.733, 14.014], [3.79, 0.089, 5.681], [1.612, 0.355, 15.33], [8.681, 3.822, 6.348], [6.807, 9.943, 8.667], [9.824, 9.844, 9.83], [5.389, 9.378, 12.512], [4.597, 8.189, 6.128], [6.177, 4.528, 8.066], [0.676, 4.201, 8.692], [4.231, 2.457, 10.288], [8.748, 3.639, 7.968], [8.982, 10.395, 5.461], [-0.22, 5.748, 12.446], [6.808, 5.694, 10.257], [1.889, 9.407, 7.029], [8.011, 6.479, 7.952], [6.654, 4.637, 12.684], [7.707, 0.766, 9.024], [2.13, 4.226, 9.387], [4.516, 2.015, 8.732], [3.011, -0.4, 14.984], [9.978, 0.842, 7.677], [9.97, 1.032, 6.061], [5.452, 10.163, 7.777], [8.366, 7.775, 5.638], [2.64, 2.95, 10.29], [2.732, 6.909, 7.334], [9.808, 2.096, 9.866], [0.962, 0.732, 5.453], [0.758, 8.825, 11.802], [4.514, 1.062, 11.1], [7.876, 1.241, 13.099], [9.45, 2.54, 5.701], [2.49, 1.681, 7.191], [8.993, 5.357, 14.692], [7.912, 9.303, 5.979], [5.765, 10.485, 11.356], [6.235, 9.508, 10.117], [9.066, 6.73, 6.692], [5.764, 5.152, 11.446], [4.341, 6.862, 6.989], [4.889, 5.607, 6.084], [5.191, 7.733, 12.985], [9.337, 5.275, 6.011], [9.769, 3.577, 9.207], [6.904, 1.05, 11.775], [0.046, 7.358, 7.023], [1.693, 5.424, 10.473], [9.522, 4.613, 10.431], [7.828, 9.237, 7.612], [9.132, 9.14, 21.625], [3.732, 5.61, 15.929], [8.794, 4.02, 17.431], [-0.255, 0.391, 21.346], [6.464, 7.39, 22.716], [5.312, 2.14, 23.155], [3.873, 2.139, 21.636], [2.504, 9.132, 23.098], [8.681, 7.166, 17.448], [0.06, 5.641, 23.161], [3.555, 3.791, 17.76], [5.313, 5.644, 23.155], [5.702, 9.033, 15.893], [8.846, 2.143, 19.464], [6.465, 3.891, 22.721], [2.503, 5.635, 23.109], [3.582, 9.153, 19.563], [-0.254, 3.889, 21.349], [9.13, 2.141, 21.628], [2.16, 7.497, 19.037], [2.467, 0.389, 21.15], [4.993, 3.889, 21.339], [2.504, 2.131, 23.114], [8.812, 8.779, 15.582], [9.131, 5.641, 21.624], [3.685, 2.082, 19.542], [0.061, 2.138, 23.165], [0.897, 4.176, 14.26], [9.03, 0.288, 17.514], [1.531, 1.611, 16.345], [1.114, 9.374, 18.742], [4.907, 2.162, 17.804], [-0.375, 5.614, 17.902], [6.067, 3.951, 17.329], [9.914, 8.938, 17.414], [4.994, 7.387, 21.33], [3.876, 5.637, 21.635], [2.47, 7.377, 21.15], [7.752, 2.144, 23.093], [7.447, 7.274, 19.106], [6.312, 5.595, 19.291], [6.406, 9.083, 19.149], [1.213, 7.386, 22.734], [1.211, 3.886, 22.741], [7.72, 3.89, 21.136], [3.539, 5.743, 19.391], [4.753, 5.571, 17.691], [7.72, 0.395, 21.136], [6.461, 0.391, 22.719], [8.863, 5.636, 19.511], [2.349, 0.438, 19.098], [7.752, 9.141, 23.086], [2.139, 3.94, 19.132], [1.165, 2.115, 19.149], [7.603, 0.428, 18.969], [2.468, 3.878, 21.157], [0.062, 9.138, 23.162], [3.877, 9.137, 21.627], [6.56, 7.35, 13.827], [1.213, 0.387, 22.737], [0.801, 9.533, 15.951], [-0.252, 7.391, 21.34], [7.446, 3.901, 18.991], [5.313, 9.14, 23.148], [7.752, 5.644, 23.088], [1.013, 5.67, 19.402], [7.723, 7.388, 21.133], [8.906, 9.004, 19.384], [6.139, 7.068, 17.286], [4.991, 0.391, 21.334], [7.2, 7.767, 15.648], [4.946, 9.217, 17.835], [-0.339, 2.214, 17.575], [4.416, 2.307, 15.763], [7.406, 3.806, 14.554], [-0.212, 9.218, 13.744], [6.161, 0.507, 17.424], [0.79, 7.239, 17.442], [2.592, 3.689, 15.694], [0.975, 4.17, 17.354], [8.337, 5.132, 11.845], [5.071, 0.416, 14.925], [3.701, 0.327, 17.608], [6.391, 2.186, 19.218], [6.835, 1.62, 14.317], [3.546, 7.667, 17.556], [2.587, 7.627, 15.453], [8.592, 10.339, 13.193], [0.151, 2.426, 13.391], [0.67, 6.917, 14.564]]}, "run_times": ["melt and quench of 2 cells with the learned potential PET-MAD, 64 runs (162 atoms): 2,185 to 7,418 s each on 4 vCPUs (AMD EPYC, Intel Xeon).", "r²SCAN relaxation in VASP, 126 runs (162 atoms): 1,263 to 5,955 s each on 16 vCPUs (AMD EPYC, Intel Xeon).", "HSE06 single point in VASP, 4 runs (162 atoms): 1,555 to 2,656 s each on 16 vCPUs (AMD EPYC)."]}